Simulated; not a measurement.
{"formula": "BiSCl", "space_group": "Pnma", "property": "an insulator's optical gap, which is its quasiparticle gap less the exciton's binding", "method": {"name": "G₀W₀ with the Bethe–Salpeter equation, starting from the crystal as relaxed in r²SCAN+rVV10", "program": "dft", "as_run": ["Optical gap by G₀W₀ and the Bethe–Salpeter equation, in the DFT code, from r²SCAN's states on its structure from r²SCAN+rVV10. Spin–orbit coupling, phonons and the ions' screening are left out."], "by_quantity": ["optical gap: G₀W₀ and the Bethe–Salpeter equation, for the lowest exciton, which may be dark or indirect; estimated for the indirect exciton, with the direct one at 2.71 eV"], "in_general": "The lowest singlet exciton's binding energy is taken off G₀W₀'s gap from r²SCAN, which copper can make 1 eV too low. Spin–orbit coupling, phonons and the ions' screening are left out. The result missed 45 measured optical gaps above 3 eV by 0.4 eV on average, against HSE06's 0.8. It was 0.3 eV too high in d⁰ and f⁰ oxides under 5 eV, probably partly because our basis is incomplete, and averaged 0.3 too low above 5 eV. The DFT code calculates the quasiparticle levels and solves the equation. Our own scripts extrapolate both in k-points and basis, subtract the binding from the gap, and use the Wannier–Mott formula for an exciton that is too wide.", "caveats": ["No parameter was fitted to measurement, but r²SCAN is G₀W₀'s usual start here because it came nearest to measured gaps in tests, which may have included this crystal."]}, "notes": ["Optical gap by G₀W₀ and the Bethe–Salpeter equation, in the DFT code, from r²SCAN's states on its structure from r²SCAN+rVV10. Spin–orbit coupling, phonons and the ions' screening are left out."], "structure": {"cell": {"a": 7.815, "b": 3.99, "c": 9.898}, "sites": [["Bi", "4c", 0.1394, 0.25, 0.1342], ["S", "4c", 0.3225, 0.25, 0.451], ["Cl", "4c", 0.0175, 0.25, 0.6909]], "relaxed_in": "r²SCAN+rVV10", "starting_structure": "a measured one from the Crystallography Open Database"}, "values": {"optical_gap_by_G₀W₀_and_the_Bethe–Salpeter_equation_in_eV": "2.63 (estimated for the indirect exciton, with the direct one at 2.71 eV)", "energy_of_the_lowest_direct_exciton_by_G₀W₀_and_the_Bethe–Salpeter_equation_in_eV": 2.71, "excess_of_the_least_direct_gap_over_the_band_gap_by_G₀W₀_before_the_exciton_in_eV": 0.09, "binding_energy_of_the_exciton_that_the_optical_gap_counts_in_eV": 0.2, "band_gap_by_G₀W₀_before_the_exciton_in_eV": 2.83, "is_found_to_have_a_dark_or_weak_lowest_exciton_with_no_bright_line_within_0.4_eV_(counted_as_no_if_its_brightness_isn't_calculated)": false}, "notes_on_the_results": {"notes": ["Band gap by G₀W₀: 2.83 eV, indirect, from a point near k = (0, 0.19, 0) to Γ. At their nearest, the two edges' k-points lie 0.30 Å⁻¹ apart. The least direct gap is 2.91 eV, at Γ. Here k is in the reciprocal axes of the conventional cell.", "On r²SCAN's bands, all moved by one shift, the equation binds the lowest singlet exciton by 0.20 eV below the least direct gap, with an electronic permittivity of 6.05 in the random-phase approximation, after numerical corrections to the 0.25 and 0.21 eV that meshes of 48 and 108 k-points give. G₀W₀'s own levels, by a run on a coarse mesh, hardly change that.", "The lowest singlet is dark, with an oscillator strength under 0.0001 per nm³. It sets the optical gap all the same, since it can still absorb a little, by itself or with a phonon. No bright line lies below the direct gap.", "Optical gap: 2.63 eV, with a numerical error of about 0.06 eV. That is an estimate of the indirect exciton's energy. Only the direct exciton is calculated, which lies at 2.71 eV, and the indirect one is taken to be bound as strongly. Light makes an indirect exciton only with a phonon, so absorption begins weakly.", "Spin–orbit coupling narrows r²SCAN's gap by 0.65 eV, which isn't included."], "on_the_method": {"caveats": ["Optical gap: 2.63 eV, with a numerical error of about 0.06 eV. That is an estimate of the indirect exciton's energy."], "uncertainty_of_the_calculation": {"optical gap": "0.06 eV"}}}, "run_times": {"this_calculation": ["G₀W₀@r²SCAN quasiparticle energies with their ground state, 4 runs (12 atoms): from 11 s (2 k-points, 757 bands, 100 eV screening cutoff) to 33 s (2 k-points, 1,557 bands, 165 eV screening cutoff) on 4 vCPUs (AMD EPYC), summing to 92 s.", "G₀W₀@r²SCAN quasiparticle energies with their ground state, 2 runs (12 atoms): 37 s (20 k-points, 757 bands, 100 eV screening cutoff) and 67 s (2 k-points, 3,010 bands, 260 eV screening cutoff) on 16 vCPUs (Intel Xeon).", "r²SCAN+rVV10 single point with band energies (12 atoms, 36 k-points, bands at 8 k-points): 6 s on 4 vCPUs (AMD EPYC).", "r²SCAN single point, 2 runs (12 atoms): 6 s (36 k-points) and 9 s (126 k-points) on 4 vCPUs (AMD EPYC).", "r²SCAN single point with band energies, 2 runs (12 atoms): 6 s (126 k-points, bands at 53 k-points) and 13 s (36 k-points, bands at 68 k-points) on 16 vCPUs.", "r²SCAN single point with band energies, 3 runs (12 atoms): from 5 s (36 k-points, bands at 2 k-points) to 10 s (126 k-points, bands at 15 k-points) on 4 vCPUs (AMD EPYC), summing to 22 s.", "r²SCAN DFPT permittivity and Born charges with their ground state (12 atoms, 72 k-points, 96-point k-mesh for the field's response in a reduced basis, 384-point k-mesh for the sum of the electric susceptibility): 81 s on 16 vCPUs (AMD EPYC).", "BSE@r²SCAN singlet and triplet excitons with their ground state and RPA screening, 5 runs (12 atoms): from 50 s (48 k-points, 10 valence and 6 conduction bands, 248 empty bands in the screening, 50 eV screening cutoff) to 5.4 min (108 k-points, 10 valence and 6 conduction bands, 248 empty bands in the screening, 50 eV screening cutoff) on 16 vCPUs, summing to 10 min.", "BSE@G₀W₀@r²SCAN singlet exciton with its quasiparticle energies and ground state (12 atoms, 48 k-points, 10 valence and 6 conduction bands, 701 empty bands in the screening, 100 eV screening cutoff): 38 min on 16 vCPUs (Intel Xeon).", "r²SCAN+SOC single point with band energies (12 atoms, 36 k-points, with a search for the band edges over many further k-points): 10 s on 16 vCPUs (AMD EPYC).", "Together these used 14 vCPU-hours."]}}